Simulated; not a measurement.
{"formula": "Pr2O2S", "space_group": "P-3m1", "property": "electronic permittivity and Born charges", "method": {"name": "HSE06 perturbation theory, with the ions held, on the structure from r²SCAN", "program": "our DFT code", "known_error": "In our tests of HSE06 on 19 crystals without moments, the electronic permittivity was typically 2% from the measured one, and at worst 35% too low, but no tested crystal had 4f in the core."}, "notes": ["The indices and the reflectance, at normal incidence, hold well below the gap and above the vibrations, and the polarisability is by Clausius and Mossotti's relation.", "Tensors have x along a and y in the plane of a and b, and a Born tensor is that of the atom at its site's listed position, with a row for each direction of the field.", "The structure's stability wasn't tested in HSE06.", "The remaining notes are on the crystal's structure and ground state.", "Pr is calculated as trivalent, with its 4f electrons held in the core, so their moment and levels are left out. Its PAW file is pslibrary's, regenerated with an added f projector that was set by agreement with VASP.", "Pr's filled 4f level can really lie above the anions' bands, and narrow the gap greatly.", "The gap in r²SCAN is usually too narrow, unless a real 4f level lies inside it."], "values": {"electronic_permittivity": 4.65, "refractive_index": 2.16, "principal_refractive_indices": [2.157, 2.157, 2.157], "birefringence": 0.0, "reflectance_below_the_gap": 0.134, "electronic_polarisability_Å3_per_formula_unit": 12.6, "electronic_permittivity_tensor": [[4.65, 0, 0], [0, 4.65, 0], [0, 0, 4.65]], "born_charges_e": [{"site": "Pr", "mean": 3.9, "tensor": [[3.86, 0, 0], [0, 3.86, 0], [0, 0, 3.97]]}, {"site": "O", "mean": -2.74, "tensor": [[-2.73, 0, 0], [0, -2.73, 0], [0, 0, -2.77]]}, {"site": "S", "mean": -2.32, "tensor": [[-2.28, 0, 0], [0, -2.28, 0], [0, 0, -2.41]]}]}, "structure": {"cell": {"a": 4.014, "c": 6.896}, "sites": [["Pr", "2d", "1/3", "2/3", 0.2803], ["O", "2d", "1/3", "2/3", 0.629], ["S", "1a", 0, 0, 0]], "relaxed_in": "r²SCAN", "starting_structure": "a calculated one from the Materials Project"}, "ground_state": {"method": "r²SCAN", "program": "our DFT code", "energy_above_hull_meV_per_atom": 0, "magnetic_order_without_4f_moments": "none"}, "notes_on_the_results": {"notes": ["The field's first k-mesh was too coarse, so HSE06's response is from a finer one."]}, "run_times": {"this_property": ["Our DFT code, HSE06 single point (5 atoms, 36 k-points): 12 s on 16 vCPUs (AMD EPYC).", "Our DFT code, HSE06 DFPT permittivity and Born charges with their ground state, 2 runs (5 atoms): 69 s (36 k-points) and 5.0 min (144 k-points, 144-point k-mesh for the field's response in a reduced basis, 600-point k-mesh for the sum of the electric susceptibility, 18-point k-mesh for the exact exchange in that response) on 16 vCPUs (AMD EPYC).", "Together these used 1.7 vCPU-hours."]}}